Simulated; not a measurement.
{"formula": "Ag2Au3Zn7", "space_group": "P2/m", "property": "orbital make-up of the electronic states", "method": {"name": "r²SCAN, with Löwdin's projections of the states", "program": "our DFT code", "known_error": "In our tests on 61 crystals, our DFT code and VASP agreed within 0.05 eV on a centre and 1 point on a share nine times in ten, but another choice of orbitals often changes a share by 10 to 60% of itself, and typically moves a centre by 0.1 eV, or by 0.3 for an early metal's d and 0.7 for a metal's p."}, "notes": ["Our DFT code projects the states on free atoms' orbitals, made orthogonal by Löwdin's method, and our own script averages over energy, so counts and shares are approximate.", "A shell's centre is the mean energy of the middle 80% of its filled states, over all its element's atoms, and its marks are the means around their 10% and 90% points. Its count includes its share of the bonds, so a formally empty shell has one too.", "In our tests against measurement (in arXiv:1505.05245 and arXiv:2007.11150), r²SCAN put the d states of Zn and Cd 1.6 to 3.2 eV too high.", "Energies are from the Fermi level, and states are counted down to −12 eV, or −17 for Zn 3d. A shell may have gaps between its marks, so its centre is a mean and needn't be a level. Weight in a distant band can pull a mark far out, and the centre too.", "Densities of states are of both spins, and are converged to about 5%, except beside narrow peaks and in dips. Those at the Fermi level are averaged over about 0.1 eV, so beside a steep edge they take in its tail.", "These states are calculated without spin–orbit coupling, which would split Au 5d."], "caution": "Some of these results are doubtful; see the notes after them.", "values": {"filled_shells": {"Ag 4d": {"electrons_per_atom": 9.9, "centre_eV": -5.11, "lower_mark_eV": -6.4, "upper_mark_eV": -3.9}, "Au 5d": {"electrons_per_atom": 9.8, "centre_eV": -5.08, "lower_mark_eV": -7.1, "upper_mark_eV": -3.6}, "Zn 3d": {"electrons_per_atom": 10.0, "centre_eV": -7.78, "lower_mark_eV": -8.3, "upper_mark_eV": -7.0}}, "states_at_the_fermi_level_per_eV_per_atom": 0.22, "mean_states_per_eV_per_atom_in_ranges_from_the_fermi_level": {"−1.5 to 0 eV": 0.28, "−0.3 to 0 eV": 0.24, "0 to 0.3 eV": 0.21, "0 to 1.5 eV": 0.22}, "shares_at_the_fermi_level_percent": {"Au 5d": 6, "Ag 4d": 2, "Zn 3d": 1, "the rest": 90}, "states_at_the_fermi_level_per_eV_per_atom_of_its_element": {"Ag 4d": 0.027, "Au 5d": 0.055, "Zn 3d": 0.004}}, "structure": {"cell": {"a": 4.335, "b": 2.791, "c": 16.135, "beta": 97.32}, "sites": [["Ag", "2m", 0.1498, 0, 0.2914], ["Au", "1a", 0, 0, 0], ["Au", "2n", 0.3006, 0.5, 0.6057], ["Zn", "1e", 0.5, 0.5, 0], ["Zn", "2m", 0.2279, 0, 0.4534], ["Zn", "2m", 0.3995, 0, 0.8124], ["Zn", "2n", 0.0805, 0.5, 0.1459]], "relaxed_in": "r²SCAN", "starting_structure": "a calculated one from the Alexandria database"}, "ground_state": {"method": "r²SCAN", "program": "our DFT code", "energy_above_hull_meV_per_atom": 90, "magnetic_order": "none"}, "notes_on_the_results": {"notes": ["Within 1.5 eV of the Fermi level the density of states, per eV and atom and averaged over about 0.1 eV, is highest (0.34) at −0.80 eV. Within 1.5 eV of the Fermi level it is lowest (0.20) at +0.70 eV.", "The rest of the states lies in shells that aren't named, such as most elements' outer s, or in no orbital, as between the atoms. At the Fermi level it is so large that the named shells are a poor description. Most metals' empty p shells aren't projected on, so their neighbours' counts and shares take in part of that weight."]}, "run_times": {"this_property": ["Our DFT code, r²SCAN single point with density of states (12 atoms, 312 k-points, 1,380-point k-mesh for the density of states): 58 s on 16 vCPUs (Intel Xeon)."]}}